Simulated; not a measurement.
{"formula": "Ti3O2", "space_group": "R-3c", "property": "surface energy and work function", "of": {"face": "(0 0 0 1)", "termination": "O, with 3 Ti at 1.18 Å beneath it as cut"}, "method": {"name": "r²SCAN on a slab", "program": "dft", "known_error": "In our r²SCAN tests, work functions were 0.2 eV too low on average and up to 0.7 (37 faces of 16 crystals), and five elements' mean surface energies within 21% of measurement; compounds' are untested."}, "notes": ["The surface stress is rough: in our test on one face of a metal, it went from 0.8 to 1.9 N/m with the mesh and the thickness.", "The cut parts a slightly buckled plane of atoms, and a face that ends in the whole plane can have very different values.", "The cut breaks 40.1 Ti–Ti (2.99 to 3.00 Å) and 26.7 Ti–O (2.13 Å) bonds per nm², for the two new faces together.", "The slab is bare and stoichiometric. A learned potential (PET-OMat) chose its cut and starting positions, from which r²SCAN relaxed it. A reconstruction may have been missed, and no other thickness was tried."], "values": {"surface_energy_J_per_m2": 2.12, "work_function_eV": 4.46, "tensile_surface_stress_averaged_over_directions_N_per_m": -0.3, "outer_atoms_move_out_from_slab_middle_A": {"O": -0.22}}, "structure": {"cell": {"a": 5.093, "c": 14.827}, "sites": [["Ti", "18e", 0.3306, 0, 0.25], ["O", "12c", 0, 0, 0.1625]], "relaxed_in": "r²SCAN", "starting_structure": "a calculated one from the Materials Project", "slab": {"atoms": 30, "thickness_A": 14.8, "surface_cell": {"a": 5.09, "b": 5.09, "gamma": 120.0}}}, "ground_state": {"method": "r²SCAN", "program": "dft", "energy_above_hull_meV_per_atom": 55, "magnetic_order": "none"}, "run_times": {"this_property": ["The learned potential PET-OMat, first guess at the structure, which DFT may not use (10 atoms): 8 s on 4 vCPUs (AMD EPYC).", "The learned potential PET-OMat, screening and relaxations of candidate slabs, 4 runs (at most 112 atoms): from 30 s (1 face) to 3.2 min (13 faces) on 16 vCPUs, summing to 5.5 min.", "r²SCAN relaxation in a fixed cell, 3 runs (cell with vacuum): from 10 s (30 atoms, 64 k-points, 4 steps) to 45 s (70 atoms, 24 k-points, 6 steps) on 16 vCPUs (AMD EPYC), summing to 81 s.", "r²SCAN single point, 5 runs: from 14 s (30 atoms, 121 k-points, cell with vacuum) to 71 s (10 atoms, 1,980 k-points) on 16 vCPUs, summing to 3.5 min.", "r²SCAN single point (10 atoms, 1,760 k-points): 2.8 min on 4 vCPUs (Intel Xeon Platinum 8375C).", "Together these used 2.9 vCPU-hours.", "These runs were for 3 cuts of its faces together."]}}